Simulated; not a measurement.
{"material": "Au(001) on MgCO₃(10−14) (calcite structure)", "family": "metal films on oxides and halides", "design": {"metal": "Au(001)", "substrate": "MgCO3(10-14)"}, "interface": "Au(001) on MgCO₃(10−14) (calcite structure)", "metal_structure": "fcc", "model": "A clean film on a clean face, at 0 K. It is strained to a common cell with at least six of its atoms to a layer, and never to a smaller one or a multiple of that, even where the two lattices match, so it usually meets the face at many different sites. The work of adhesion is the work to part them, or twice the metal's surface energy if that is less. The contact angle follows from it by the Young–Dupré equation.", "method": "r²SCAN+rVV10 with PAW at 450 eV, in the DFT code. The learned potential PET-MAD searched for the face's reconstruction and the film's placing, and DFT relaxed the lowest that it found, with the ceramic's lower half held and the film's outer layers rigid. There is no dipole correction. Each material's crystal and surface energy, and an insulator's band edges, were calculated once beforehand, and aren't among this design's timed runs.", "check_against_measurements": {"summary": "The work of adhesion was compared with published wetting, mostly read at second hand (Harding 1970, Ogino 1973, Li 1992, Gladkikh 2015, and others). Nearly all is of liquid drops, whose works were divided by 0.78, the median ratio of the liquids' measured tensions to the calculated surface energies. On 46 pairs, changes were 0.73 J/m² off, against 0.84 for predicting none, but changes of substrate alone were no better than predicting none, and Fe, Co and Ni on silica came out about 1 J/m² too low. So the least change is supported only for a change of metal. A single contact angle, fitted to all pairs, does better, at 0.60. Pairs that reacted in the laboratory were left out, though some are allowed here, such as Ti on MgO. The angle was not scored, and the height and the barrier are unchecked. Three pairs that were found later, on Y₂O₃ and BaTiO₃, were missed by 0.4 to 0.6 J/m², and leave those figures nearly as they are. Only 16 of the listed crystals were compared, so the rest are unchecked, as are films of Sb, Bi and compounds.", "properties": {"work of adhesion": {"bar": "missed, with an error in a change of 0.73 J/m² where at most 0.45 was allowed, and 73% of signs right where 80% were needed", "least_change_taken_as_resolved": "0.8 J/m²"}}, "failed": {"a work of adhesion's change between two substrates": "an error in a change of 0.68 J/m², against a bar of 0.45 and 0.60 for predicting no change"}}, "work_of_adhesion_J_per_m2": 0.47, "work_to_part_J_per_m2": 0.47, "work_to_part_before_sides_relax_J_per_m2": 0.49, "work_to_part_by_PET_MAD_J_per_m2": 0.09, "given_back_as_sides_relax_J_per_m2": {"film": 0.0, "ceramic": 0.01}, "contact_angle_degrees": 132, "metal_surface_energy_J_per_m2": 1.39, "ceramic_surface_energy_mean_of_both_faces_J_per_m2": 0.78, "first_layer_above_highest_ceramic_atom_angstrom": 2.59, "first_layer_to_nearest_ceramic_atom": {"Au–O": {"least_angstrom": 2.63, "mean_angstrom": 3.09, "film_atoms": 8, "film_atoms_near_the_least": 3, "near_means_within_angstrom": 0.35}, "Au–Mg": {"least_angstrom": 3.41, "mean_angstrom": 3.76, "film_atoms": 8, "film_atoms_near_the_least": 4, "near_means_within_angstrom": 0.35}, "Au–C": {"least_angstrom": 3.34, "mean_angstrom": 3.68, "film_atoms": 8, "film_atoms_near_the_least": 5, "near_means_within_angstrom": 0.35}}, "in_the_top_angstrom_of_a_cell_of_the_bare_face": "4 O, 2 C and 2 Mg", "area_angstrom2": 67.4, "film_principal_strains": [0.0665, -0.0607], "angle_as_laid_between_film_shortest_in_plane_bond_and_face_shortest_repeat_degrees": 17.5, "k_mesh": [3, 3, 1], "electron_barrier_with_HSE06_edges_eV": 3.3, "ceramic_HSE06_gap_on_its_mesh_eV": 7.18, "barrier_range_over_the_middle_atoms_eV": 0.12, "barrier_definition": "The bulk's HSE06 conduction edge, lined up on the electrostatic potential at the slab's middle atoms, less the slab's r²SCAN+rVV10 Fermi level. The range is the span of those atoms' line-ups. That span is between single sites of a thin, relaxed slab, and isn't the mean's error. In 173 test designs the innermost atoms alone moved the mean by at most about 0.25 eV.", "bulk_HSE06_and_r2SCAN_edges_seconds_on_16_CPUs": 46, "crystals": ["MgCO₃ is indexed in R-3c, with a = 4.626 Å, c = 14.847 Å, as DFT relaxed it. It started from the Crystallography Open Database's entry 9000971, which PET-MAD relaxed first."], "structure_relaxed_by_PET_MAD": {"cell_angstrom": [[-8.627, 0.0, 0.0], [-3.666, -7.809, 0.0], [0.0, 0.0, 29.531]], "elements": ["O", "O", "O", "O", "Mg", "Mg", "C", "C", "Mg", "Mg", "O", "O", "C", "C", "O", "O", "O", "O", "O", "O", "O", "O", "O", "O", "Mg", "Mg", "C", "C", "Mg", "Mg", "C", "C", "O", "O", "O", "O", "O", "O", "O", "O", "O", "O", "O", "O", "Mg", "Mg", "C", "C", "Mg", "Mg", "C", "C", "O", "O", "O", "O", "O", "O", "O", "O", "O", "O", "O", "O", "Mg", "Mg", "C", "C", "Mg", "Mg", "C", "C", "O", "O", "O", "O", "O", "O", "O", "O", "Au", "Au", "Au", "Au", "Au", "Au", "Au", "Au", "Au", "Au", "Au", "Au", "Au", "Au", "Au", "Au", "Au", "Au", "Au", "Au", "Au", "Au", "Au", "Au", "Au", "Au", "Au", "Au", "Au", "Au", "Au", "Au"], "positions_angstrom": [[-8.747, -7.448, 5.5], [-2.6, -3.544, 5.5], [-4.908, -6.702, 5.5], [-7.388, -2.798, 5.5], [-4.261, -2.746, 6.334], [-10.407, -6.651, 6.334], [-7.691, -7.577, 6.169], [-10.171, -3.673, 6.169], [-1.225, -0.736, 6.333], [-7.371, -4.64, 6.333], [-7.746, -0.684, 6.12], [-5.265, -4.589, 6.12], [-7.056, -1.788, 6.169], [-4.575, -5.692, 6.169], [-3.32, -0.862, 6.12], [-9.466, -4.767, 6.12], [-6.007, -1.824, 6.952], [-3.526, -5.728, 6.952], [-7.278, -6.612, 6.953], [-9.758, -2.708, 6.953], [-1.302, -0.053, 8.246], [-7.448, -3.957, 8.246], [-9.821, -7.012, 8.247], [-3.675, -3.108, 8.247], [-6.711, -6.986, 8.938], [-9.191, -3.082, 8.938], [-0.252, -0.156, 8.981], [-6.398, -4.06, 8.981], [-6.103, -1.153, 8.938], [-3.623, -5.058, 8.938], [-3.321, -2.114, 8.982], [-9.468, -6.018, 8.982], [-4.01, -1.031, 8.958], [-10.156, -4.935, 8.958], [-5.711, -5.144, 8.958], [-8.191, -1.239, 8.958], [-8.429, -6.115, 9.723], [-2.282, -2.211, 9.723], [-6.044, -3.079, 9.723], [-3.564, -6.983, 9.723], [-6.102, -7.365, 10.934], [-8.579, -3.457, 10.94], [-6.184, -0.442, 10.938], [-3.707, -4.347, 10.936], [-5.438, -3.466, 11.7], [-11.577, -7.371, 11.697], [-5.155, -0.534, 11.692], [-2.676, -4.439, 11.686], [-2.373, -1.495, 11.7], [-8.518, -5.4, 11.698], [-5.745, -6.395, 11.684], [-8.227, -2.488, 11.696], [-6.432, -5.311, 11.725], [-8.912, -1.403, 11.733], [-4.466, -1.617, 11.73], [-10.612, -5.52, 11.724], [-4.694, -6.505, 12.419], [-7.181, -2.601, 12.439], [-8.475, -7.347, 12.43], [-2.332, -3.443, 12.426], [-11.004, -7.736, 13.73], [-4.891, -3.838, 13.729], [-2.472, -0.838, 13.726], [-8.618, -4.735, 13.725], [-7.87, -7.718, 14.346], [-10.362, -3.794, 14.338], [-1.421, -0.866, 14.491], [-7.581, -4.782, 14.503], [-7.254, -1.904, 14.358], [-4.763, -5.806, 14.326], [-4.471, -2.881, 14.502], [-10.604, -6.773, 14.502], [-5.17, -1.787, 14.578], [-2.673, -5.681, 14.565], [-6.879, -5.869, 14.562], [-9.36, -1.968, 14.572], [-9.538, -6.903, 15.178], [-3.404, -3.011, 15.164], [-4.736, -7.652, 15.139], [-7.266, -3.766, 15.198], [-17.922, -6.191, 17.779], [-13.601, -6.17, 17.827], [-11.314, -8.151, 17.814], [-15.611, -8.098, 17.806], [-13.313, -10.081, 17.823], [-17.628, -10.008, 17.83], [-11.59, -4.254, 17.816], [-15.894, -4.228, 17.802], [-9.444, -4.238, 19.857], [-13.77, -4.203, 19.868], [-11.45, -6.175, 19.883], [-15.772, -6.152, 19.874], [-13.455, -8.122, 19.896], [-17.769, -8.1, 19.897], [-15.445, -10.076, 19.87], [-19.76, -10.082, 19.886], [-17.918, -6.163, 21.981], [-13.605, -6.163, 21.981], [-11.286, -8.115, 21.981], [-15.6, -8.115, 21.981], [-13.281, -10.068, 21.981], [-17.594, -10.068, 21.981], [-11.61, -4.211, 21.981], [-15.923, -4.211, 21.981], [-9.453, -4.211, 24.031], [-13.767, -4.211, 24.031], [-11.448, -6.163, 24.031], [-15.761, -6.163, 24.031], [-13.443, -8.115, 24.031], [-17.756, -8.115, 24.031], [-15.438, -10.068, 24.031], [-19.751, -10.068, 24.031]]}, "structure_relaxed_by_DFT": {"cell_angstrom": [[-8.627, 0.0, 0.0], [-3.666, -7.809, 0.0], [0.0, 0.0, 29.531]], "elements": ["O", "O", "O", "O", "Mg", "Mg", "C", "C", "Mg", "Mg", "O", "O", "C", "C", "O", "O", "O", "O", "O", "O", "O", "O", "O", "O", "Mg", "Mg", "C", "C", "Mg", "Mg", "C", "C", "O", "O", "O", "O", "O", "O", "O", "O", "O", "O", "O", "O", "Mg", "Mg", "C", "C", "Mg", "Mg", "C", "C", "O", "O", "O", "O", "O", "O", "O", "O", "O", "O", "O", "O", "Mg", "Mg", "C", "C", "Mg", "Mg", "C", "C", "O", "O", "O", "O", "O", "O", "O", "O", "Au", "Au", "Au", "Au", "Au", "Au", "Au", "Au", "Au", "Au", "Au", "Au", "Au", "Au", "Au", "Au", "Au", "Au", "Au", "Au", "Au", "Au", "Au", "Au", "Au", "Au", "Au", "Au", "Au", "Au", "Au", "Au"], "positions_angstrom": [[-8.747, -7.448, 5.5], [-2.6, -3.544, 5.5], [-4.908, -6.702, 5.5], [-7.388, -2.798, 5.5], [-4.261, -2.746, 6.334], [-10.407, -6.651, 6.334], [-7.691, -7.577, 6.169], [-10.171, -3.673, 6.169], [-1.225, -0.736, 6.333], [-7.371, -4.64, 6.333], [-7.746, -0.684, 6.12], [-5.265, -4.589, 6.12], [-7.056, -1.788, 6.169], [-4.575, -5.692, 6.169], [-3.32, -0.862, 6.12], [-9.466, -4.767, 6.12], [-6.007, -1.824, 6.952], [-3.526, -5.728, 6.952], [-7.278, -6.612, 6.953], [-9.758, -2.708, 6.953], [-1.302, -0.053, 8.246], [-7.448, -3.957, 8.246], [-9.821, -7.012, 8.247], [-3.675, -3.108, 8.247], [-6.711, -6.986, 8.938], [-9.191, -3.082, 8.938], [-0.252, -0.156, 8.981], [-6.398, -4.06, 8.981], [-6.103, -1.153, 8.938], [-3.623, -5.058, 8.938], [-3.321, -2.114, 8.982], [-9.468, -6.018, 8.982], [-4.01, -1.031, 8.958], [-10.156, -4.935, 8.958], [-5.711, -5.144, 8.958], [-8.191, -1.239, 8.958], [-8.429, -6.115, 9.723], [-2.282, -2.211, 9.723], [-6.044, -3.079, 9.723], [-3.564, -6.983, 9.723], [-6.098, -7.366, 10.924], [-8.576, -3.461, 10.927], [-6.183, -0.438, 10.928], [-3.707, -4.345, 10.922], [-5.437, -3.468, 11.713], [-11.58, -7.372, 11.712], [-5.152, -0.537, 11.685], [-2.674, -4.44, 11.674], [-2.375, -1.493, 11.711], [-8.519, -5.404, 11.709], [-5.746, -6.391, 11.679], [-8.227, -2.486, 11.684], [-6.435, -5.306, 11.702], [-8.915, -1.401, 11.706], [-4.464, -1.622, 11.708], [-10.61, -5.523, 11.699], [-4.702, -6.496, 12.421], [-7.186, -2.594, 12.431], [-8.47, -7.358, 12.43], [-2.327, -3.449, 12.415], [-11.004, -7.742, 13.703], [-4.884, -3.848, 13.703], [-2.472, -0.831, 13.701], [-8.621, -4.733, 13.694], [-7.867, -7.733, 14.372], [-10.354, -3.802, 14.34], [-1.416, -0.866, 14.465], [-7.578, -4.783, 14.471], [-7.262, -1.896, 14.369], [-4.773, -5.8, 14.359], [-4.466, -2.88, 14.472], [-10.602, -6.771, 14.473], [-5.174, -1.79, 14.534], [-2.675, -5.68, 14.524], [-6.882, -5.875, 14.523], [-9.359, -1.974, 14.527], [-9.538, -6.897, 15.145], [-3.397, -2.997, 15.127], [-4.723, -7.659, 15.113], [-7.254, -3.768, 15.157], [-17.917, -6.176, 17.734], [-13.615, -6.15, 17.744], [-11.317, -8.146, 17.753], [-15.623, -8.085, 17.733], [-13.292, -10.102, 17.758], [-17.635, -9.997, 17.768], [-11.592, -4.255, 17.743], [-15.891, -4.22, 17.749], [-9.453, -4.238, 19.775], [-13.763, -4.197, 19.773], [-11.462, -6.179, 19.784], [-15.765, -6.152, 19.786], [-13.464, -8.12, 19.785], [-17.773, -8.096, 19.81], [-15.445, -10.067, 19.769], [-19.763, -10.078, 19.798], [-17.925, -6.164, 21.844], [-13.611, -6.164, 21.844], [-11.293, -8.116, 21.844], [-15.606, -8.116, 21.844], [-13.288, -10.069, 21.844], [-17.601, -10.069, 21.844], [-11.616, -4.212, 21.844], [-15.93, -4.212, 21.844], [-9.46, -4.212, 23.894], [-13.773, -4.212, 23.894], [-11.455, -6.164, 23.894], [-15.768, -6.164, 23.894], [-13.449, -8.116, 23.894], [-17.763, -8.116, 23.894], [-15.444, -10.068, 23.894], [-19.758, -10.068, 23.894]]}, "run_times": ["search of a film's placings with PET-MAD (112 atoms): 56 s on 16 vCPUs (AMD EPYC).", "r²SCAN+rVV10 relaxation of a slab, 5 runs (32 to 112 atoms): 46 to 209 s each on 16 vCPUs (AMD EPYC).", "r²SCAN+rVV10 levels of a slab (112 atoms): 48 s on 16 vCPUs (AMD EPYC)."]}